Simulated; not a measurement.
{"formula": "C14H28Li4O20", "space_group": "P-1", "property": "relaxed structure and formation energy", "method": {"name": "r²SCAN+rVV10", "program": "dft", "known_error": "On molecular and organic crystals with hydrogen in our tests, none with a Hubbard U, it put 14 formation energies 0.1 eV per atom below their measured enthalpies, and made volumes 5% too small, on average. Its competing phases and elements may have used one too. Put on one zero, their energies agreed within 0.13 meV per atom in nine of ten, but about one magnetic run in fifty ended in another state."}, "notes": ["The hull is built from a list of measured and predicted phases of these elements, in the same method. Most of those were relaxed by a learned potential and then loosely by DFT, which in a few left the potential's cell as it was.", "The formation energy leaves out zero-point energy, which matters with so much hydrogen.", "An organic compound can lie far above the hull and still keep, since its bonds change only over high barriers.", "The groups are judged by their atoms' distances, and leave out bonds to metals.", "A label such as Li1 counts that element's sites, in the structure's order.", "The formation energy is relative to bcc Li, H₂ molecules, graphite and O₂ molecules.", "Our list of phases has no other structure of this formula, so none was compared.", "The gap in r²SCAN+rVV10 is typically 20 to 30% too narrow, by our tests."], "values": {"formation_energy_eV_per_atom": -0.98, "energy_above_hull_meV_per_atom": 72, "cohesive_energy_eV_per_atom": 4.57, "band_gap_eV": 3.02, "gap_is_direct": false, "least_direct_gap_eV": 3.04, "density_g_per_cm3": 1.58, "volume_Å3_per_atom": 8.66, "magnetic_order": "none", "covalent_groups_of_non_metals_per_formula_unit": {"H2O": 12, "C14H4O8": 1}, "dimensions_of_bonding": 1, "is_polar": false, "nearest_neighbours_Å": {"H–O": 0.98, "H–C": 1.08, "C–O": 1.26, "C–C": 1.38, "Li–O": 1.93}, "neighbours": {"Li1 and Li2": "4 O at 1.93 to 2.03 Å [LiO₄, with angles of 99 to 128°]", "H1, H3, H4, H7, H8, H9 and H12": "1 O at 0.99 Å, facing 1 O at 1.64 to 1.73 Å (O–H···O 163 to 174°)", "H2, H5, H6, H13 and H14": "1 O at 0.98 to 0.99 Å, facing 1 O at 1.77 to 1.83 Å (O–H···O 160 to 179°)", "H10 and H11": "1 C at 1.08 Å", "C1, C2 and C4": "3 C at 1.38 to 1.50 Å", "C3 and C5": "2 O at 1.26 Å (125° apart) and 1 C at 1.50 Å", "C6 and C7": "1 H at 1.08 Å and 2 C at 1.38 to 1.40 Å (C–C–C 120 to 121°)", "O1, O5 and O8": "1 C at 1.26 Å and 1 Li at 1.93 to 1.94 Å", "O2": "2 H at 0.99 Å (107° apart) and 2 Li at 1.98 and 2.03 Å (Li–O–Li 101°)", "O3, O6 and O10": "2 H at 0.98 to 0.99 Å (102 to 110° apart) and 1 Li at 1.93 to 1.97 Å", "O4 and O9": "2 H at 0.98 to 0.99 Å (102 to 107° apart)", "O7": "1 C at 1.26 Å"}, "shortest_distances_of_other_pairs_Å": {"Li–Li": 3.09}, "lowest_mixture_of_other_formulas": [{"formula": "H2O", "space_group": "R-3", "share_of_atoms": 0.636, "formation_energy_eV_per_atom": -1.067, "structure_is_from": "the Materials Project"}, {"formula": "Li2CO3", "space_group": "C2/c", "share_of_atoms": 0.182, "formation_energy_eV_per_atom": -2.05, "structure_is_from": "the Materials Project"}, {"formula": "C", "share_of_atoms": 0.182}], "energy_above_that_mixture_meV_per_atom": 72}, "structure": {"cell": {"a": 6.863, "b": 9.447, "c": 9.768, "alpha": 65.63, "beta": 84.7, "gamma": 82.44}, "sites": [["Li", "2i", 0.1155, 0.2393, 0.0496], ["Li", "2i", 0.2689, 0.0046, 0.3571], ["H", "2i", 0.0387, 0.9545, 0.2115], ["H", "2i", 0.1345, 0.1672, 0.5834], ["H", "2i", 0.1677, 0.5531, 0.0555], ["H", "2i", 0.204, 0.6585, 0.8882], ["H", "2i", 0.2107, 0.2591, 0.7819], ["H", "2i", 0.2403, 0.9522, 0.1184], ["H", "2i", 0.245, 0.4125, 0.8028], ["H", "2i", 0.2796, 0.0658, 0.7054], ["H", "2i", 0.307, 0.769, 0.0271], ["H", "2i", 0.4065, 0.5156, 0.237], ["H", "2i", 0.447, 0.6846, 0.3693], ["H", "2i", 0.4166, 0.8756, 0.6731], ["H", "2i", 0.5077, 0.794, 0.078], ["H", "2i", 0.5435, 0.1182, 0.169], ["C", "2i", 0.013, 0.5469, 0.5396], ["C", "2i", 0.1374, 0.4404, 0.3542], ["C", "2i", 0.1521, 0.316, 0.2952], ["C", "2i", 0.1859, 0.6261, 0.5069], ["C", "2i", 0.2508, 0.6957, 0.6056], ["C", "2i", 0.2937, 0.5287, 0.3174], ["C", "2i", 0.3172, 0.6226, 0.3928], ["O", "2i", 0.1303, 0.1795, 0.3913], ["O", "2i", 0.1571, 0.0107, 0.1696], ["O", "2i", 0.1576, 0.6647, 0.985], ["O", "2i", 0.1584, 0.1396, 0.6896], ["O", "2i", 0.1958, 0.3526, 0.1574], ["O", "2i", 0.2537, 0.297, 0.8528], ["O", "2i", 0.2491, 0.6094, 0.7448], ["O", "2i", 0.3155, 0.827, 0.5467], ["O", "2i", 0.3884, 0.8495, 0.024], ["O", "2i", 0.472, 0.9347, 0.7213]], "relaxed_in": "r²SCAN+rVV10", "before_relaxation": {"source": "a measured one from the Crystallography Open Database", "space_group": "P-1", "cell": {"a": 7.033, "b": 9.608, "c": 10.034, "alpha": 64.52, "beta": 85.71, "gamma": 83.05}, "sites": [["Li", "2i", 0.1084, 0.248, 0.0592], ["Li", "2i", 0.2624, 0.0119, 0.3624], ["H", "2i", 0.042, 0.969, 0.216], ["H", "2i", 0.155, 0.166, 0.612], ["H", "2i", 0.171, 0.571, 0.04], ["H", "2i", 0.21, 0.657, 0.892], ["H", "2i", 0.219, 0.252, 0.816], ["H", "2i", 0.219, 0.976, 0.131], ["H", "2i", 0.247, 0.4, 0.818], ["H", "2i", 0.277, 0.06, 0.718], ["H", "2i", 0.31, 0.797, 0.02], ["H", "2i", 0.384, 0.519, 0.256], ["H", "2i", 0.422, 0.674, 0.375], ["H", "2i", 0.424, 0.878, 0.662], ["H", "2i", 0.476, 0.83, 0.052], ["H", "2i", 0.497, 0.155, 0.205], ["C", "2i", 0.013, 0.5464, 0.5378], ["C", "2i", 0.1337, 0.4415, 0.3594], ["C", "2i", 0.1477, 0.318, 0.3034], ["C", "2i", 0.1828, 0.6254, 0.5061], ["C", "2i", 0.248, 0.696, 0.6012], ["C", "2i", 0.2862, 0.5286, 0.3245], ["C", "2i", 0.31, 0.6214, 0.3971], ["O", "2i", 0.1302, 0.1825, 0.3985], ["O", "2i", 0.1466, 0.019, 0.1787], ["O", "2i", 0.1641, 0.6685, 0.9756], ["O", "2i", 0.1778, 0.1303, 0.7033], ["O", "2i", 0.1891, 0.3558, 0.1686], ["O", "2i", 0.25, 0.2952, 0.8703], ["O", "2i", 0.2507, 0.6116, 0.7377], ["O", "2i", 0.3088, 0.8273, 0.5389], ["O", "2i", 0.3659, 0.8706, 0.0295], ["O", "2i", 0.4844, 0.9143, 0.7149]]}}, "measured": ["Measured at an unlisted temperature: a = 7.033 Å, b = 9.608 Å, c = 10.034 Å, α = 64.52°, β = 85.71° and γ = 83.05° (Fitzgerald et al., Acta Crystallographica C, 1992; COD 2000676). The relaxed volume is 5.9% smaller. In the measured cell, the relaxed fractional coordinates put every atom but H within 0.27 Å of its measured place, and every H within 0.66 Å. A measured place of H is often rough, above all where it was found with X-rays, which hardly see H and put it too near the atom that it is bonded to."], "notes_on_the_results": {"notes": ["DFT reaches this structure both by itself and after a learned potential has taken the relaxation's first steps. No distortion of lower symmetry was looked for, except any that an order of spins or orbitals brings, so the crystal may be unstable against one.", "Its volume ends 6% smaller than in the measured structure from which it began. The calculation leaves out thermal and zero-point expansion.", "The strongest bonds, judged by their lengths, form chains and separate H₂O groups, and the shortest contact between those is H–O at 1.66 Å. Between atoms other than H it is O–O at 2.65 Å.", "No moments survive from a start with parallel spins.", "The band gap is indirect, from the zone-boundary point k = (0, 0, 0.5) to the zone-boundary point k = (0.5, 0, 0). The least direct gap lies at the zone-boundary point k = (0, 0, 0.5). Here k is in the reciprocal axes of the conventional cell."]}, "run_times": {"relaxation_and_ground_state": ["The learned potential PET-MAD, first guess at the structure, which DFT may not use (66 atoms): 51 s on 4 vCPUs (AMD EPYC).", "r²SCAN+rVV10 single point, 2 runs (66 atoms, 24 k-points, spin-polarised): 15 to 20 s each on 16 vCPUs (AMD EPYC).", "r²SCAN+rVV10 relaxation, 4 runs (66 atoms): from 11 s (12 k-points, 3 steps) to 35 s (24 k-points, 10 steps) on 16 vCPUs (AMD EPYC), summing to 90 s.", "r²SCAN+rVV10 single point with band energies, 2 runs (66 atoms, 24 k-points): 18 s (bands at 29 k-points) and 31 s (bands at 78 k-points) on 16 vCPUs (AMD EPYC).", "Together these used 50 vCPU-minutes."]}}